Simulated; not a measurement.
{"step": "CHCC* → CH* + C2*", "face": "NiSi₂(111)", "about": "Part of a network of reactions for the thermal atomic layer deposition of NiSi2 on itself. The slab was cut from the crystal at rev-vdW-DF2's lattice (a = 5.437 Å), and is 10.9 Å thick, with its lowest 50% of atoms held and Si outermost. In rev-vdW-DF2 it had the lowest surface energy of 18 endings of 9 low-index faces that aren't polar, each in its smallest cell, at chemical potentials midway between those of the film's equilibria with its two neighbouring solids. In rev-vdW-DF2's tests of this slab with Cl, CO and an adatom, a finer k-mesh than the energies' moved an energy of adsorption by up to 0.02 eV (2.5%), a wider cell (where the site was the same) by 0.009 eV (1.1%), and more held layers by 0.01 eV (1.2%), where the percentages are of those energies' mean size.", "method": "Plane-wave PAW DFT in our DFT code. rev-vdW-DF2 made the structures and vibrations, from starts that learned potentials proposed, and r²SCAN+rVV10, optB88-vdW and RPBE are single points on those structures. optB88-vdW is close kin to rev-vdW-DF2, so their agreement shows little, and RPBE has no dispersion, so it binds large fragments too weakly. A star marks what is adsorbed. Each fragment is alone in its cell on a clean face, where a film that grows is crowded and rough. Energies are electronic, with no zero-point energy unless they say so. The slab is Ni36Si72, with its lowest 54 atoms held, in a cell of 1.15 nm² by 27.5 Å, with a dipole correction. Its k-mesh is 2×2 shifted for structures and 3×3 shifted for energies, which are extrapolated from a Gaussian smearing of 0.2 eV. Each energy had a search for lower electronic states. rev-vdW-DF2's also tested for a magnet, and the other methods have spin only where it found one. Wavenumbers are with the slab held still, so by the reduced mass the stretch of a bond to one of its atoms is too low, by up to about half where that atom is much the lighter. Reactants and products are each at their lowest found, and apart, from runs that aren't among those timed here. Atoms count as bonded within 1.22 times the sum of their covalent radii plus 0.1 Å, and hollows of different stacking aren't told apart.", "search": "The learned potential PET-MAD began 18 scans and 40 guesses with the bonds half made, and refined the lowest, which it also tried at 24 other places. Another learned potential climbed from 32 copies of the lowest tops. DFT tried 4 of the lowest paths, and a lower one may exist. Moves between sites and conformers are taken to be faster than the step. One calculator jumped between all these structures, which is the likely cause of any warning on its trajectory's energy.", "known_errors": ["Against 15 barriers of small molecules on Ru, Rh, Ir and NiAl, derived from measurements (three are those of functionals that match molecular beams, one of them RPBE), the mean absolute error was 0.41 eV (46% of the mean size) in rev-vdW-DF2, 0.50 (55%) in r²SCAN+rVV10, 0.35 (39%) in optB88-vdW and 0.16 (18%) in RPBE. On average rev-vdW-DF2 put the 7 from the gas 0.56 eV (77%) too low, the 5 splittings on the surface 0.29 eV (31%) too low and the 3 recombinations 0.28 eV (22%) too high. In rev-vdW-DF2, 29 differences between them of over 0.2 eV (0.87 on average) were 58% off, and 86% had the right sign. So rev-vdW-DF2 missed our pass mark (0.2 eV and 25%, with differences under 50% off and 85% right in sign). RPBE met it. Trends between faces are barely tested. No measured case had a halogen, a precursor or a large ligand, or was on Mo or a silicide.", "A random 162 steps were searched again on PET-MAD alone, about three times as hard and from another seed. In rev-vdW-DF2 its top was over 0.1 eV lower (about 14% of a typical barrier) in 24, and that much higher in 11. Only 10 of the lower ones were converged saddles that lead to the products, and those were at most 0.5 eV lower.", "As a test of the program alone, VASP made r²SCAN+rVV10 single points on the same structures for 1099 steps of smaller fragments without spin. Its barriers differed from our DFT code's by a mean 0.004 eV (0.6% of their mean size), and by at most 0.03."], "outcome": "The top is a saddle that was converged on DFT's forces, with a negative curvature along its mode. DFT relaxations from its two sides gave the structures before and after it. Those could stop at 0.05 eV/Å, so either may be a shelf and no true minimum.", "top_above_the_reactants_eV": {"rev-vdW-DF2": 1.95, "r²SCAN+rVV10": 2.09, "optB88-vdW": 1.89, "RPBE": 2.04, "range": "0.20 eV, 10% of their mean size (0.20 eV without RPBE)"}, "reaction_energy_eV": {"rev-vdW-DF2": 1.01, "r²SCAN+rVV10": 1.09, "optB88-vdW": 0.93, "RPBE": 1.02, "range": "0.16 eV, 16% of their mean size (0.16 eV without RPBE)", "signs": "agree"}, "rates": {"about": "By transition-state theory, at kT/h over the highest in free energy of the top and the two sides, with no tunnelling, diffusion or count of equivalent paths. Where two fragments meet, a constant is per site, and is to be multiplied by both coverages. The adsorbate's atoms vibrate harmonically on a rigid slab, with imaginary modes and those under 50 cm⁻¹ raised to that, which understates the entropy of what is loosely bound.", "°C": [200, 300, 400], "forward": {"rev-vdW-DF2_zero_point_change_to_the_top_eV": -0.07, "rev-vdW-DF2_prefactor_over_the_top_at_300_°C_per_s": "5.4e+12", "log10_rate_constant_per_s": {"rev-vdW-DF2": [-7.4, -3.9, -1.4], "r²SCAN+rVV10": [-8.9, -5.1, -2.4], "optB88-vdW": [-6.7, -3.3, -0.9], "RPBE": [-8.3, -4.6, -2.0], "range": [2.2, 1.8, 1.5], "range_without_RPBE": [2.2, 1.8, 1.5]}}, "backward": {"rev-vdW-DF2_zero_point_change_to_the_top_eV": -0.03, "rev-vdW-DF2_prefactor_over_the_top_at_300_°C_per_s": "5.9e+12", "log10_rate_constant_per_s": {"rev-vdW-DF2": [3.0, 4.7, 5.9], "r²SCAN+rVV10": [2.4, 4.3, 5.5], "optB88-vdW": [2.9, 4.6, 5.9], "RPBE": [2.2, 4.1, 5.4], "range": [0.8, 0.6, 0.5], "range_without_RPBE": [0.6, 0.4, 0.4]}}}, "in_rev-vdW-DF2": {"apart": {"CHCC*": "C to 1 Ni and 2 Si; C to 1 Si", "CH*": "C to 1 Ni and 2 Si", "C2*": "C to 1 Ni and 1 Si (×2)"}, "along_the_path": {"before": {"eV_against_the_top_on_the_structures_mesh": -0.98, "parting_C2–C3_Å": 1.5, "bonded": "C to 1 Ni and 1 Si (×2); C to 2 Si"}, "top": {"eV_against_the_top_on_the_structures_mesh": 0.0, "parting_C2–C3_Å": 2.24, "bonded": "C to 1 Ni and 1 Si (×2); C to 2 Si"}, "after": {"eV_against_the_top_on_the_structures_mesh": -1.05, "parting_C2–C3_Å": 3.64, "bonded": "C to 1 Ni and 1 Si (×2); C to 1 Ni and 2 Si"}}, "at_the_top": {"bonds_to_the_slab_Å": {"C1–Si(s)": [1.82], "C1–Ni(s)": [2.16], "C2–Si(s)": [1.88], "C2–Ni(s)": [2.18], "C3–Si(s)": [1.88, 1.9]}, "own_bonds_Å": {"C1–C2": 1.3, "C3–H4": 1.1}, "bader_charge_e": -2.91, "bader_charges_e": {"C1": -0.9, "C2": -0.72, "C3": -1.35, "H4": 0.07}, "work_function_eV": {"clean": 4.74, "with_it": 4.69}, "d_band_centre_of_the_bonded_atoms_when_clean_eV": -2.67, "largest_move_of_a_slab_atom_Å": 1.04, "wavenumbers_cm-1": "380i 229 284 391 430 523 557 581 692 885 1590 3022", "structure_Å": "C1 0.00 0.00 1.15; C2 0.83 1.00 1.21; C3 3.01 0.52 1.37; H4 3.18 0.26 2.42; Ni(s) 0.80 0.24 -0.83; Si(s) -1.16 -0.91 0.09; Si(s) 0.80 2.52 0.10; Si(s) 2.81 -0.74 -0.01; Si(s) 3.95 1.97 0.55"}}, "notes_on_the_results": {"doubts": ["The top moves an atom of the slab by 1.04 Å, so it doesn't simply lie on the face as that was cut."]}, "run_times": ["a search for a fragment's poses with the learned potential PET-MAD (112 atoms): 528 s on 16 vCPUs (Intel Xeon).", "a search for a step's saddles with the learned potential PET-MAD (112 atoms): 1,529 s on 16 vCPUs (AMD EPYC).", "rev-vdW-DF2 search for a saddle and its ends in our DFT code, with the learned potential PET-MAD choosing the steps, 2 runs (112 atoms): 765 to 826 s each on 16 vCPUs (AMD EPYC, Intel Xeon).", "rev-vdW-DF2 relaxation of a slab in our DFT code (108 atoms): 33 s on 16 vCPUs (AMD EPYC).", "rev-vdW-DF2 single point on a slab in our DFT code, with a search for lower electronic states, 3 runs (108 to 112 atoms): 26 to 806 s each on 16 vCPUs (AMD EPYC, Intel Xeon).", "r²SCAN+rVV10 single point on a slab in our DFT code, with a search for lower electronic states, 2 runs (108 to 112 atoms): 128 to 434 s each on 16 vCPUs (AMD EPYC, Intel Xeon).", "optB88-vdW single point on a slab in our DFT code, with a search for lower electronic states, 2 runs (108 to 112 atoms): 47 to 75 s each on 16 vCPUs (AMD EPYC).", "RPBE single point on a slab in our DFT code, with a search for lower electronic states, 2 runs (108 to 112 atoms): 36 to 45 s each on 16 vCPUs (AMD EPYC).", "searches for saddles and their ends with a learned potential, and not DFT (112 atoms): 9 s on one shared H100.", "rev-vdW-DF2 force constants of an adsorbate by finite differences in our DFT code (112 atoms): 796 s on 16 vCPUs (Intel Xeon)."]}